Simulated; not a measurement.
{"title": "On LaCl₃(10-10), one La atom takes 1 dmpe", "sort": "ligand addition", "process": "A model of a step in thermal atomic layer etching. Materials and reagents are varied systematically, so this pair needn't be a known or workable etch.", "surface": "LaCl₃(10-10). The reacting atom is one of the top La atoms, chosen for its low coordination. It starts with 8 Cl as neighbours, of which no Cl is terminal.", "notation": "Each energy is that of its equation's right side less the left, so it's negative where energy is released. What isn't in square brackets is a gas. dmpe is 1,2-bis(dimethylphosphino)ethane.", "series": [{"series": "On chlorides, heavier halides and chlorinated surfaces, a metal atom takes 1 dmpe", "what_changes": "the surface", "here": "LaCl₃(10-10)"}, {"series": "On LaCl₃(10-10), one La atom takes 1 of a neutral base", "what_changes": "the ligand", "here": "dmpe"}], "method": {"slab": "The slab was cut from the crystal, at r²SCAN+rVV10's lattice, as a stoichiometric and nonpolar one whose ending the learned potential PET-MAD chose. Both its sides were relaxed in r²SCAN+rVV10 before its lowest atoms were held. For this record DFT relaxed all but the 24 held atoms of the slab's 96 (La₂₄Cl₇₂), in a periodic cell of 14.92 by 15.09 Å at 60° (1.96 nm²) that is 32.5 Å high.", "dft": "Plane-wave PAW DFT in our DFT code, with a cutoff of 570 eV (around which the plane waves fade out), the Γ point alone, Gaussian smearing of 0.02 eV and a dipole correction. Each gas is one molecule in a box, at the same cutoff. Structures were converged on r²SCAN+rVV10's own forces, to 0.03 eV/Å unless a doubt says otherwise, by our optimiser, in which a learned potential only chooses the next point. Each energy is then a single point with a search for lower electronic states, magnetic ones included. The values in HSE06-D3(BJ), rev-vdW-DF2, RPBE and ωB97M-V are such single points on r²SCAN+rVV10's structures, and not those methods' own minima or saddles. RPBE has no dispersion term, so can put a state that dispersion binds, as it does a large adsorbed molecule, far too high.", "search": "Each changed surface was searched with the potential PET-MAD-S 1.6, learned from r²SCAN without spin, with D3(BJ) added, in 144 to 480 relaxations from random starts, short hot dynamics, ligands placed anew and hops of anions. Only forms in which every ligand is whole and bonded to the reacting atom, and no other metal atom has moved by over 1.6 Å, were counted. Those counts include a deeper search, from new starts and with more moves of anions, for the surface without its La atom and 3 Cl. The vacancy was also searched without the limit on moves, which gained 0.1 eV at most. Molecules' shapes and spins were searched with the learned potential OrbMol-v2. DFT relaxed the lowest one or few of each, and its own lowest is given. A lower form may exist.", "crystal": "The bulk crystal is LaCl₃ in the space group P6_3/m, relaxed in r²SCAN+rVV10, with a 4×4×5 mesh of k-points."}, "known_errors": ["This sort of step hasn't been checked against measurements on surfaces.", "A search with twice the effort and another seed led DFT to a form of one of the changed surfaces over 0.1 eV lower in 11 of 46 repeated cases (by up to 1.33 eV). Those repeats were made without any deeper search. On halides, slabs with 1.5 to 2.1 times the atoms changed 12 cases' energies by 0.076 eV on average (2.1% of their mean size), and by at most 0.22. VASP, on the same structures and where it found the same total moments, changed 26 cases' energies by 0.035 eV on average (1.3% of their mean size), and by at most 0.18. A finer k-mesh changed 24 cases' energies by 0.007 eV on average (0.2% of their mean size), and by at most 0.08.", "With two or more ligands on the atom, one search alone can miss a far lower form. ", "Molecules and crystals passed our check of the changes between like cases, against measured or tabulated enthalpies, which include the vibrations that these energies lack. r²SCAN+rVV10's mean errors, with their shares of the enthalpies' mean size, were 0.17 eV (5%) for 19 sublimations of halides, 0.10 eV (9%) for 13 gaseous dimers and adducts, 0.31 eV (33%) for 9 gas reactions that each exchange two to four F for Cl (half of it from InF₃ alone) and 0.33 eV (35%) for 4 reactions that form gaseous acetylacetonates. In the first two groups its values mostly lie above the enthalpies. On r²SCAN+rVV10's structures the four shares were 4, 8, 50 and 52% in HSE06-D3(BJ); 11, 10, 39 and 46% in rev-vdW-DF2; 43, 42, 41 and 53% in RPBE; 4, 5, 35 and 24% in ωB97M-V.", "Energies are electronic ones, extrapolated to no smearing, with no zero-point, thermal or entropy terms and no spin–orbit coupling. They hold for this slab and coverage, and the slab's size wasn't varied for this case.", "These are differences between minima. No barrier was calculated, nor any decomposition of the ligands, and each gas is the one written molecule, though some would condense or form larger ones."], "values": [{"quantity": "energy to take up the last ligand", "definition": "[the starting surface] + dmpe → [the surface with 1 dmpe on its La atom]", "eV": {"r²SCAN+rVV10": -2.14, "HSE06-D3(BJ)": -2.41, "rev-vdW-DF2": -1.96, "RPBE": -0.44, "ωB97M-V": -2.28}, "agreement": "The 4 methods with dispersion agree on the sign, and span 0.45 eV, or 21% of r²SCAN+rVV10's value. RPBE, without dispersion, has the same sign as r²SCAN+rVV10."}, {"quantity": "energy for the atom to leave with its ligands", "definition": "[the surface with 1 dmpe on its La atom] → [the surface without its La atom and 3 Cl] + LaCl₃(dmpe)", "eV": {"r²SCAN+rVV10": 5.1, "HSE06-D3(BJ)": 5.41, "rev-vdW-DF2": 4.65, "RPBE": 1.37, "ωB97M-V": 5.76}, "agreement": "The 4 methods with dispersion agree on the sign, and span 1.11 eV, or 22% of r²SCAN+rVV10's value. RPBE, without dispersion, has the same sign as r²SCAN+rVV10."}, {"quantity": "energy for the atom to leave as its plain halide", "definition": "[the starting surface] → [the surface without its La atom and 3 Cl] + LaCl₃", "eV": {"r²SCAN+rVV10": 4.93, "HSE06-D3(BJ)": 5.1, "rev-vdW-DF2": 4.51, "RPBE": 2.21, "ωB97M-V": 5.44}, "agreement": "The 4 methods with dispersion agree on the sign, and span 0.93 eV, or 19% of r²SCAN+rVV10's value. RPBE, without dispersion, has the same sign as r²SCAN+rVV10."}, {"quantity": "energy of the whole removal from this site", "definition": "[the starting surface] + dmpe → [the surface without its La atom and 3 Cl] + LaCl₃(dmpe)", "eV": {"r²SCAN+rVV10": 2.96, "HSE06-D3(BJ)": 3.0, "rev-vdW-DF2": 2.69, "RPBE": 0.93, "ωB97M-V": 3.48}, "agreement": "The 4 methods with dispersion agree on the sign, and span 0.79 eV, or 27% of r²SCAN+rVV10's value. RPBE, without dispersion, has the same sign as r²SCAN+rVV10."}, {"quantity": "energy of the whole removal from the bulk crystal", "definition": "[one La atom's share of the bulk crystal] + dmpe → LaCl₃(dmpe)", "eV": {"r²SCAN+rVV10": 1.52, "HSE06-D3(BJ)": 1.55, "rev-vdW-DF2": 1.36, "RPBE": 0.22, "ωB97M-V": 1.84}, "agreement": "The 4 methods with dispersion agree on the sign, and span 0.48 eV, or 32% of r²SCAN+rVV10's value. RPBE, without dispersion, has the same sign as r²SCAN+rVV10."}], "states": {"about": "All of these are r²SCAN+rVV10's, unless a key names another method. An atom's number is its place in the cell, and a bonded neighbour is any atom within about 1.3 times the sum of the covalent radii. A slab's gap and edges are those of the whole thin slab at its k-points, surface states and underside included, so they aren't the material's own. Where a molecule has no bound empty level, its LUMO is a state of its box. The dipole is the whole cell's, and is positive where its positive end is on top. Numbers differ from state to state. Positions are those of the reacting atom, its ligands and their bonded neighbours, or of the atoms around a vacancy, with the vacuum along +z.", "each": [{"state": "the starting surface", "formula": "La₂₄Cl₇₂", "bonded_neighbours_Å": {"La22": "8 Cl at 2.87 to 3.00"}, "bonds_that_tie_it_to_the_surface_Å": {"La22": [2.87, 2.87, 2.89, 2.93, 2.95, 2.95, 3.0, 3.0]}, "bader_charges_e": {"La22": 2.14}, "gap_eV": {"r²SCAN+rVV10": 4.34, "HSE06-D3(BJ)": 5.71}, "band_edges_from_the_vacuum_eV": {"r²SCAN+rVV10": {"highest_filled": -8.01, "lowest_empty": -3.68}, "HSE06-D3(BJ)": {"highest_filled": -8.57, "lowest_empty": -2.87}}, "dipole_e_Å": -0.01, "positions_Å": "La22 11.19 1.09 16.20; Cl56 10.42 -1.09 14.37; Cl57 13.23 -1.09 16.48; Cl65 12.98 1.09 13.88; Cl75 10.42 3.28 14.37; Cl76 13.23 3.28 16.48; Cl77 8.31 1.09 15.90; Cl85 10.32 -1.09 17.85; Cl89 10.31 3.28 17.85"}, {"state": "the surface with 1 dmpe on its La atom", "formula": "La₂₄P₂C₆H₁₆Cl₇₂", "other_starts_relaxed_by_dft_lie_higher_by_eV": [0.35], "bonded_neighbours_Å": {"La22": "8 Cl at 2.90 to 3.03, P97 3.15"}, "bonds_that_tie_it_to_the_surface_Å": {"La22": [2.9, 2.94, 2.95, 2.98, 3.0, 3.0, 3.01, 3.03]}, "ligands'_bonds_to_metal_atoms_Å": ["dmpe: P97–La22 3.15, P102–La20 3.19"], "rise_from_its_starting_place_Å": 0.15, "bader_charges_e": {"La22": 2.1, "P97": 1.59, "P102": 1.59, "sum over the ligands": 0.23}, "gap_eV": {"r²SCAN+rVV10": 3.45, "HSE06-D3(BJ)": 4.76}, "band_edges_from_the_vacuum_eV": {"r²SCAN+rVV10": {"highest_filled": -6.2, "lowest_empty": -2.75}, "HSE06-D3(BJ)": {"highest_filled": -6.71, "lowest_empty": -1.94}}, "dipole_e_Å": 1.01, "positions_Å": "La20 11.23 5.48 16.37; La22 11.21 1.08 16.35; Cl56 10.41 -1.10 14.41; Cl57 13.21 -1.17 16.43; Cl65 12.96 1.08 13.91; Cl75 10.43 3.28 14.48; Cl76 13.23 3.27 16.46; Cl77 8.30 1.06 15.95; Cl85 10.30 -1.25 17.90; Cl89 10.16 3.29 17.90; P97 12.55 1.15 19.20; C98 13.78 -0.15 19.56; C99 11.34 0.90 20.55; C100 13.48 2.63 19.79; C101 12.66 3.87 20.21; P102 12.80 5.37 19.14; C103 14.60 5.66 19.16; C104 12.23 6.64 20.33; H105 14.09 -0.10 20.60; H106 13.35 -1.12 19.35; H107 14.65 -0.02 18.91; H108 10.50 1.59 20.45; H109 11.81 1.03 21.53; H110 10.95 -0.12 20.47; H111 14.22 2.87 19.03; H112 14.05 2.28 20.66; H113 12.98 4.19 21.20; H114 11.59 3.64 20.28; H115 14.82 6.63 18.71; H116 14.98 5.64 20.18; H117 15.12 4.90 18.57; H118 12.80 6.57 21.26; H119 12.37 7.63 19.90; H120 11.17 6.51 20.54"}, {"state": "dmpe", "formula": "P₂C₆H₁₆", "bader_charges_e": {"P6": 1.57}}, {"state": "the surface without its La atom and 3 Cl", "formula": "La₂₃Cl₆₉", "other_starts_relaxed_by_dft_lie_higher_by_eV": [0.01, 0.19, 0.56], "bonded_neighbours_Å": {"Cl55": "La13 2.77, La14 2.88", "Cl73": "La21 2.77, La20 2.88", "Cl63": "La17 2.80, La16 2.80", "Cl85": "La20 2.76, La16 2.98", "Cl81": "La14 2.76, La17 2.98", "La14": "Cl81 2.76, Cl54 2.85, Cl55 2.88, Cl59 2.89, Cl82 2.90, Cl56 2.90, Cl76 2.94", "La20": "Cl85 2.76, Cl61 2.85, Cl73 2.88, Cl84 2.89, Cl68 2.89, Cl70 2.90, Cl69 2.93", "La16": "9 Cl at 2.80 to 3.09"}, "gap_eV": {"r²SCAN+rVV10": 4.16, "HSE06-D3(BJ)": 5.48}, "dipole_e_Å": 0.16, "positions_Å": "La14 18.58 9.74 15.98; La16 22.20 16.32 14.21; La20 18.58 18.67 15.98; Cl55 17.50 12.23 15.02; Cl63 20.38 14.20 14.05; Cl73 17.50 16.18 15.02; Cl81 20.50 11.62 16.61; Cl85 20.50 16.79 16.61"}, {"state": "LaCl₃(dmpe)", "formula": "LaP₂C₆H₁₆Cl₃", "other_starts_relaxed_by_dft_lie_higher_by_eV": [0.19], "bonded_neighbours_Å": {"La1": "Cl2 2.65, Cl3 2.65, Cl4 2.66, P5 3.07, P10 3.08"}, "bader_charges_e": {"La1": 1.99, "Cl2": -0.73, "Cl3": -0.74, "Cl4": -0.74, "P5": 1.61, "P10": 1.6}, "homo_lumo_gap_eV": {"r²SCAN+rVV10": 4.19, "HSE06-D3(BJ)": 4.99}, "positions_Å": "La1 7.81 8.73 11.14; Cl2 10.05 8.39 12.51; Cl3 6.82 6.83 9.58; Cl4 6.18 10.59 12.13; P5 9.96 8.57 8.94; C6 11.14 7.19 9.05; C7 9.40 8.49 7.21; C8 11.05 10.05 8.98; C9 10.25 11.35 8.87; P10 8.93 11.43 10.16; C11 7.90 12.84 9.63; C12 9.81 12.11 11.61; H13 10.59 6.25 8.94; H14 11.60 7.19 10.04; H15 11.91 7.25 8.28; H16 10.24 8.50 6.51; H17 8.74 9.33 6.98; H18 8.82 7.58 7.07; H19 11.80 9.99 8.18; H20 11.59 10.01 9.93; H21 9.74 11.40 7.90; H22 10.90 12.22 8.94; H23 8.50 13.73 9.47; H24 7.38 12.58 8.70; H25 7.15 13.02 10.40; H26 10.57 11.40 11.95; H27 10.28 13.07 11.37; H28 9.10 12.25 12.42"}, {"state": "LaCl₃", "formula": "LaCl₃", "bonded_neighbours_Å": {"La1": "Cl3 2.58, Cl4 2.58, Cl2 2.58"}, "bader_charges_e": {"La1": 2.07, "Cl4": -0.69}}]}, "run_times": ["r²SCAN+rVV10 relaxation in our DFT code, with the learned potential PET-MAD choosing the steps, 11 runs (92 to 120 atoms): 38 to 186 s each on 16 vCPUs (AMD EPYC, Intel Xeon).", "r²SCAN+rVV10 single point in our DFT code, with a search for lower electronic states, 11 runs (92 to 120 atoms): 76 to 299 s each on 16 vCPUs (AMD EPYC, Intel Xeon).", "search for low forms with the learned potential PET-MAD and D3(BJ), 5 runs (92 to 120 atoms): 737 to 2,035 s each on 16 vCPUs (AMD EPYC, Intel Xeon).", "search for low forms with the learned potential PET-MAD and D3(BJ) (96 atoms): 1,406 s on 32 vCPUs (AMD EPYC).", "rev-vdW-DF2 single point in our DFT code, with a search for lower electronic states, 4 runs (92 to 120 atoms): 58 to 235 s each on 16 vCPUs (AMD EPYC, Intel Xeon).", "RPBE single point in our DFT code, with a search for lower electronic states, 4 runs (92 to 120 atoms): 40 to 82 s each on 16 vCPUs (AMD EPYC).", "HSE06-D3(BJ) single point in our DFT code, with a search for lower electronic states, 3 runs (92 to 96 atoms): 18 to 22 s each on one H200.", "ωB97M-V single point in our DFT code, with a search for lower electronic states, 2 runs (96 to 120 atoms): 46 to 63 s each on one H100.", "HSE06-D3(BJ) single point in our DFT code, with a search for lower electronic states (120 atoms): 28 s on one H100.", "search for a molecule's low forms with the learned potential OrbMol-v2, 3 runs (4 to 28 atoms): 12 to 64 s each on 8 vCPUs (AMD EPYC, Intel Xeon).", "r²SCAN+rVV10 relaxation of a molecule in our DFT code, with the learned potential OrbMol-v2 choosing the steps, 4 runs (4 to 28 atoms): 17 to 172 s each on 16 vCPUs (AMD EPYC, Intel Xeon).", "r²SCAN+rVV10 single point of a molecule in our DFT code, with a search for lower electronic states, 3 runs (24 to 28 atoms): 58 to 134 s each on 16 vCPUs (AMD EPYC, Intel Xeon).", "rev-vdW-DF2 single point of a molecule in our DFT code, with a search for lower electronic states, 2 runs (24 to 28 atoms): 66 to 81 s each on 16 vCPUs (Intel Xeon).", "RPBE single point of a molecule in our DFT code, with a search for lower electronic states, 2 runs (24 to 28 atoms): 31 to 88 s each on 16 vCPUs (Intel Xeon).", "HSE06-D3(BJ) single point of a molecule in our DFT code, with a search for lower electronic states, 2 runs (24 to 28 atoms): 12 to 13 s each on one H100.", "ωB97M-V single point of a molecule in our DFT code, with a search for lower electronic states, 2 runs (24 to 28 atoms): 19 to 29 s each on one H100.", "ωB97M-V single point in our DFT code, with a search for lower electronic states, 2 runs (92 atoms): 45 to 48 s each on one H200.", "r²SCAN+rVV10 single point of a molecule in our DFT code, with a search for lower electronic states (4 atoms): 38 s on 8 vCPUs (AMD EPYC).", "rev-vdW-DF2 single point of a molecule in our DFT code, with a search for lower electronic states (4 atoms): 26 s on 8 vCPUs (AMD EPYC).", "RPBE single point of a molecule in our DFT code, with a search for lower electronic states (4 atoms): 13 s on 8 vCPUs (AMD EPYC).", "HSE06-D3(BJ) single point of a molecule in our DFT code, with a search for lower electronic states (4 atoms): 31 s on 8 vCPUs (AMD EPYC).", "ωB97M-V single point of a molecule in our DFT code, with a search for lower electronic states (4 atoms): 78 s on 8 vCPUs (AMD EPYC).", "r²SCAN+rVV10 single point of the bulk crystal in our DFT code, with a search for lower electronic states (8 atoms): 7 s on 16 vCPUs (AMD EPYC).", "rev-vdW-DF2 single point of the bulk crystal in our DFT code, with a search for lower electronic states (8 atoms): 5 s on 16 vCPUs (AMD EPYC).", "RPBE single point of the bulk crystal in our DFT code, with a search for lower electronic states (8 atoms): 5 s on 16 vCPUs (AMD EPYC).", "HSE06-D3(BJ) single point of the bulk crystal in our DFT code, with a search for lower electronic states (8 atoms): 97 s on 16 vCPUs (AMD EPYC).", "ωB97M-V single point of the bulk crystal in our DFT code, with a search for lower electronic states (8 atoms): 18 s on one H200."]}